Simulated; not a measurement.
{"formula": "Ti5Pt3O", "space_group": "P6_3/mcm", "property": "optical response and colour of a metal", "method": {"name": "r²SCAN", "program": "dft", "known_error": "In our tests on 21 metals, its reflectance near 633 nm missed the measured one by 4 percentage points in the median, but by 19 to 28 in copper, TiN and AuAl₂, and in an earlier test by 38 in VN."}, "notes": ["The spectrum is that of independent particles, without local fields or spin–orbit coupling. The free electrons' damping isn't calculated, but taken as 0.1 eV. The transitions between bands are smeared by 0.1 eV, and their lifetimes, which would smooth peaks and dips, are left out.", "A reflectance is a flat surface's at normal incidence, and the colour is that of its mirror reflection in daylight. They and ε are means over polarisations. The film is free-standing and has that mean ε, and the sunlight is AM1.5G. The sphere is far smaller than the wavelength, and a value for a range is a mean over photon energy. The dip is the lowest clear local minimum from 390 to 750 nm, and its place is only rough.", "The lowest plasmon is taken as the first energy at which ε₁ rises through zero with an ε₂ under 2, or under 5 if that zero is sharp. The strongest peak of energy loss can lie far higher. Over 8 eV ε₁ often grazes zero, so the plasmon can be many eV wide, and another zero could have counted. Its energy hasn't been tested against measurement."], "structure": {"cell": {"a": 7.748, "c": 4.986}, "sites": [["Ti", "4d", "1/3", "2/3", 0], ["Ti", "6g", 0.2322, 0, 0.25], ["Pt", "6g", 0.596, 0, 0.25], ["O", "2b", 0, 0, 0]], "relaxed_in": "r²SCAN", "starting_structure": "a guess, made by putting other elements into another crystal's structure, and relaxing or resizing it with learned potentials"}, "values": {"unscreened_plasma_energy_of_free_electrons_eV": 2.73, "least_unscreened_plasma_energy_over_polarisations_eV": 2.17, "polarisation_of_plasmon_and_onset": "along c", "lowest_plasmon_eV": 12.06, "interband_onset_eV": null, "reflectance_percent": {"450 nm": 52, "550 nm": 50, "633 nm": 58, "650 nm": 58}, "permittivity_at_633_nm": {"ε1": -0.42, "ε2": 25}, "dip_in_reflectance": {"wavelength_nm": 520, "reflectance_percent": 48}, "interband_ε2": {"0.5 eV": 76, "0.75 eV": 38, "1 eV": 31, "1.25 eV": 27, "1.5 eV": 26, "2 eV": 24, "3 eV": 21, "5 eV": 11}, "plasmonic_quality_−ε1/ε2_at_633_nm": 0.02, "colour_CIELAB": {"L*": 77, "a*": 6, "b*": 0, "C*": 6}, "sunlight_absorbed_by_an_opaque_piece_percent": 43, "daylight_through_a_10_nm_film_percent": 23, "width_of_hyperbolic_range_eV": 0.0, "absorption_of_a_small_sphere_in_water_um2_per_um3": {"400 to 700 nm": 11, "700 to 1350 nm": 4.5}, "mean_interband_ε2_from_800_to_2500_nm": 36}, "ground_state": {"method": "r²SCAN", "program": "dft", "energy_above_hull_meV_per_atom": 0, "magnetic_order": "none"}, "notes_on_the_results": {"notes": ["The free electrons' plasma energy is 2.73 eV (2.2 across c and 3.6 along c). The plasmon is given for light polarised along c, where the crystal conducts best. That polarisation's ε₁ first rises through zero at 1.21 eV, but with an ε₂ of 23 that is too damped to count as a plasmon. The lowest zero that is sharp, or has little loss, is the plasmon at 12.06 eV.", "Up to 8 eV, the mean ε₂ of the transitions between bands has a local peak of 22 at 2.9 eV. For light polarised along c, the ε₂ of the transitions between bands is already over 1 at 0.3 eV, the lowest energy that is looked at, so no onset is given. A clear window, in which it stays under 1 just above the plasmon, is looked for only where the plasmon lies under 5 eV.", "At 633 nm, by axis, ε is 2.2 + 24i across c and −5.7 + 27i along c. Depending on the polarisation, it reflects 55% across c and 62% along c, a contrast of 7 points.", "The absorption of a small sphere of it in water has no strong, clear peak between 0.5 and 5 eV, but rises to 48 μm² per μm³ by 5 eV. The sphere's plasmon needs ε₁ near −3.5 and a small ε₂.", "From 0.76 eV to 1.21 eV, ε₁ is negative for one polarisation and positive for another, and that is the widest of several such stretches. But to count as hyperbolic it has to be larger in size than ε₂ in both, and no such range is 0.05 eV wide. Within that stretch it comes nearest at 1.04 eV, where ε is 6.0 + 33i across c and −4.8 + 27i along c."]}, "run_times": {"this_property": ["r²SCAN single point with independent-particle optics (18 atoms, 324 k-points, 282 bands, k·p interpolation between the k-points): 3.0 min on 4 vCPUs (AMD EPYC)."]}}